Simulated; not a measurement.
{"material": "amorphous GaYO₃ on 4H-SiC", "family": "amorphous insulators on GaN and silicon carbide", "design": {"channel": "4H-SiC", "host": "Y", "guest": "Ga", "share": 0.5, "nitrogen": 0}, "what": "one periodic stack of amorphous GaYO₃ and 4H-SiC(0001), with two interfaces", "formula": "Ga20Y20C120H24O72Si120", "method": "Quenched from the melt with the learned potential PET-MAD, and partly relaxed in r²SCAN with the channel's inner planes held. The barriers use this stack's line-up, HSE06 edges for the channel, and dielectric-dependent PBE0 edges for the vibrating glass. The channel is two mirrored halves, whose backs are capped with hydrogen and face each other across a gap.", "check_against_measurements": {"summary": "Barriers for holes were compared with 18 photoemission values from three groups, mostly of simple oxides on GaN. A change of insulator within one group's values was 0.63 eV off, against 1.03 eV for predicting no change, but among the metal oxides alone it was hardly better than predicting no change. Barriers for electrons failed the same check (1.6 eV off, no better than no change), and oxynitrides, the interface's own dipole and the other properties are unchecked.", "properties": {"barrier for holes": {"bar": "missed, with an error in a change of 0.63 eV, where 0.5 was allowed and predicting no change gives 1.03", "least_change_taken_as_resolved": "0.65 eV"}}, "failed": {"barrier for electrons": "an error in a change of 1.63 eV, against a bar of 0.50 and 1.60 for predicting no change"}}, "known_limit": "Against 12 measured cases on GaN and SiC, ten of this method's conduction edges were within about 0.8 eV, as often high as low. MgO's was about 3 eV too low, and that of an oxide of Al and Ti 1.5 eV too high. So a change in the barrier for electrons between insulators was no better than predicting none.", "caveats": ["By our own rule, a cell is partly crystallised if its cations' strongest Bragg peak is over half a perfect crystal's. Glassy ones have 0.15 to 0.4 of it, and some lie between.", "The hybrid's gaps of these glasses can miss those of real films by about 2 eV either way. Silica's is 9.9 eV against a measured 8.9 (Afanas'ev and Stesmans, 2000), and MgO's barriers on GaN are 2.3 eV for holes and 0.1 for electrons, against a measured 1.2 and 2.8 (Supardan and colleagues, 2019)."], "quench_ps": 13.8, "partly_crystallised": false, "strongest_bragg_peak_of_the_cations": 0.203, "barriers_ev": {"electrons": -0.68, "holes": 2.967}, "r2scan_gap_at_one_k_point_ev": 1.812, "largest_force_left_ev_angstrom": 0.282, "structure_from_learned_potential": {"lattice_angstrom": [[9.228, 5.328, 0.0], [-9.228, 5.328, 0.0], [0.0, 0.0, 45.055]], "sites_fractional": [["Si", 0.9987, 0.5023, 0.608], ["Si", 0.1639, 0.8335, 0.6079], ["Si", 0.0013, 0.003, 0.6101], ["Si", 0.1662, 0.3372, 0.6087], ["Si", 0.3353, 0.6715, 0.6084], ["Si", 0.3322, 0.1704, 0.6099], ["Si", 0.4999, 0.5017, 0.6079], ["Si", 0.6653, 0.8333, 0.6067], ["Si", 0.5038, 0.008, 0.6081], ["Si", 0.6666, 0.3366, 0.6089], ["Si", 0.8293, 0.6658, 0.6076], ["Si", 0.829, 0.167, 0.6093], ["C", 0.1671, 0.6681, 0.5944], ["C", 0.3316, 0.0027, 0.5953], ["C", 0.1656, 0.1692, 0.5952], ["C", 0.3331, 0.5029, 0.5944], ["C", 0.5002, 0.8371, 0.594], ["C", 0.4985, 0.3346, 0.5949], ["C", 0.6643, 0.6665, 0.5936], ["C", 0.8343, 0.0019, 0.5953], ["C", 0.6684, 0.1714, 0.5937], ["C", 0.8334, 0.5016, 0.5937], ["C", 0.9984, 0.8359, 0.5947], ["C", 0.9983, 0.3342, 0.5954], ["Si", 0.1668, 0.6668, 0.5524], ["Si", 0.333, 0.0008, 0.5529], ["Si", 0.1664, 0.1669, 0.5529], ["Si", 0.3332, 0.5004, 0.5525], ["Si", 0.4998, 0.8339, 0.5523], ["Si", 0.4995, 0.3332, 0.5528], ["Si", 0.666, 0.6661, 0.552], ["Si", 0.8339, 0.0006, 0.5528], ["Si", 0.6672, 0.1676, 0.5524], ["Si", 0.8333, 0.4999, 0.5523], ["Si", 0.9998, 0.8342, 0.5527], ["Si", 0.9994, 0.3333, 0.5528], ["C", 0.1667, 0.5, 0.5385], ["C", 0.3333, 0.8333, 0.5385], ["C", 0.1667, 1.0, 0.5385], ["C", 0.3333, 0.3333, 0.5385], ["C", 0.5, 0.6667, 0.5385], ["C", 0.5, 0.1667, 0.5385], ["C", 0.6667, 0.5, 0.5385], ["C", 0.8333, 0.8333, 0.5385], ["C", 0.6667, 1.0, 0.5385], ["C", 0.8333, 0.3333, 0.5385], ["C", 0.0, 0.6667, 0.5385], ["C", 0.0, 0.1667, 0.5385], ["Si", 0.1667, 0.5, 0.4965], ["Si", 0.3333, 0.8333, 0.4965], ["Si", 0.1667, 1.0, 0.4965], ["Si", 0.3333, 0.3333, 0.4965], ["Si", 0.5, 0.6667, 0.4965], ["Si", 0.5, 0.1667, 0.4965], ["Si", 0.6667, 0.5, 0.4965], ["Si", 0.8333, 0.8333, 0.4965], ["Si", 0.6667, 1.0, 0.4965], ["Si", 0.8333, 0.3333, 0.4965], ["Si", 0.0, 0.6667, 0.4965], ["Si", 0.0, 0.1667, 0.4965], ["C", 0.1667, 0.6667, 0.4825], ["C", 0.3333, 0.0, 0.4825], ["C", 0.1667, 0.1667, 0.4825], ["C", 0.3333, 0.5, 0.4825], ["C", 0.5, 0.8333, 0.4825], ["C", 0.5, 0.3333, 0.4825], ["C", 0.6667, 0.6667, 0.4825], ["C", 0.8333, 0.0, 0.4825], ["C", 0.6667, 0.1667, 0.4825], ["C", 0.8333, 0.5, 0.4825], ["C", 0.0, 0.8333, 0.4825], ["C", 0.0, 0.3333, 0.4825], ["Si", 0.1667, 0.6667, 0.4406], ["Si", 0.3333, 0.0, 0.4406], ["Si", 0.1667, 0.1667, 0.4406], ["Si", 0.3333, 0.5, 0.4406], ["Si", 0.5, 0.8333, 0.4406], ["Si", 0.5, 0.3333, 0.4406], ["Si", 0.6667, 0.6667, 0.4406], ["Si", 0.8333, 0.0, 0.4406], ["Si", 0.6667, 0.1667, 0.4406], ["Si", 0.8333, 0.5, 0.4406], ["Si", 0.0, 0.8333, 0.4406], ["Si", 0.0, 0.3333, 0.4406], ["C", 1.0, 0.5, 0.4267], ["C", 0.1667, 0.8333, 0.4267], ["C", 0.0, 0.0, 0.4267], ["C", 0.1667, 0.3333, 0.4267], ["C", 0.3333, 0.6667, 0.4267], ["C", 0.3333, 0.1667, 0.4267], ["C", 0.5, 0.5, 0.4267], ["C", 0.6667, 0.8333, 0.4267], ["C", 0.5, 1.0, 0.4267], ["C", 0.6667, 0.3333, 0.4267], ["C", 0.8333, 0.6667, 0.4267], ["C", 0.8333, 0.1667, 0.4267], ["Si", 1.0, 0.5, 0.3847], ["Si", 0.1667, 0.8333, 0.3847], ["Si", 0.0, 0.0, 0.3847], ["Si", 0.1667, 0.3333, 0.3847], ["Si", 0.3333, 0.6667, 0.3847], ["Si", 0.3333, 0.1667, 0.3847], ["Si", 0.5, 0.5, 0.3847], ["Si", 0.6667, 0.8333, 0.3847], ["Si", 0.5, 1.0, 0.3847], ["Si", 0.6667, 0.3333, 0.3847], ["Si", 0.8333, 0.6667, 0.3847], ["Si", 0.8333, 0.1667, 0.3847], ["C", 0.1667, 0.6667, 0.3707], ["C", 0.3333, 0.0, 0.3707], ["C", 0.1667, 0.1667, 0.3707], ["C", 0.3333, 0.5, 0.3707], ["C", 0.5, 0.8333, 0.3707], ["C", 0.5, 0.3333, 0.3707], ["C", 0.6667, 0.6667, 0.3707], ["C", 0.8333, 0.0, 0.3707], ["C", 0.6667, 0.1667, 0.3707], ["C", 0.8333, 0.5, 0.3707], ["C", 0.0, 0.8333, 0.3707], ["C", 0.0, 0.3333, 0.3707], ["H", 0.1667, 0.6667, 0.347], ["H", 0.3333, 0.0, 0.347], ["H", 0.1667, 0.1667, 0.347], ["H", 0.3333, 0.5, 0.347], ["H", 0.5, 0.8333, 0.347], ["H", 0.5, 0.3333, 0.347], ["H", 0.6667, 0.6667, 0.347], ["H", 0.8333, 0.0, 0.347], ["H", 0.6667, 0.1667, 0.347], ["H", 0.8333, 0.5, 0.347], ["H", 0.0, 0.8333, 0.347], ["H", 0.0, 0.3333, 0.347], ["Si", 0.9983, 0.497, 0.9994], ["Si", 0.167, 0.83, 0.9972], ["Si", 0.9953, 0.9925, 0.9991], ["Si", 0.1675, 0.3325, 0.9999], ["Si", 0.3329, 0.6643, 0.0005], ["Si", 0.3304, 0.1652, 0.0007], ["Si", 0.4991, 0.4984, 0.0013], ["Si", 0.6608, 0.8294, 0.0021], ["Si", 0.5019, 0.9982, 0.9982], ["Si", 0.6644, 0.3308, 1.0], ["Si", 0.8323, 0.6633, 0.9994], ["Si", 0.837, 0.1676, 0.9999], ["C", 0.1661, 0.6655, 0.0132], ["C", 0.3328, 0.9979, 0.0126], ["C", 0.1615, 0.1615, 0.0135], ["C", 0.3328, 0.4978, 0.0145], ["C", 0.4972, 0.8316, 0.0147], ["C", 0.4983, 0.3313, 0.0143], ["C", 0.6661, 0.6646, 0.0146], ["C", 0.8318, 0.9973, 0.0134], ["C", 0.6687, 0.166, 0.0133], ["C", 0.8312, 0.4974, 0.0135], ["C", 0.0006, 0.8304, 0.013], ["C", 0.0012, 0.3323, 0.0142], ["Si", 0.1666, 0.6669, 0.0553], ["Si", 0.333, 0.9991, 0.0551], ["Si", 0.1652, 0.1653, 0.0557], ["Si", 0.333, 0.4997, 0.0561], ["Si", 0.4992, 0.8333, 0.0561], ["Si", 0.4998, 0.333, 0.0561], ["Si", 0.6667, 0.6662, 0.0562], ["Si", 0.8334, 0.9998, 0.0558], ["Si", 0.6672, 0.1666, 0.0555], ["Si", 0.833, 0.4996, 0.0555], ["Si", 0.0006, 0.833, 0.0553], ["Si", 0.0002, 0.3333, 0.0558], ["C", 0.1667, 0.5, 0.0697], ["C", 0.3333, 0.8333, 0.0697], ["C", 0.1667, 1.0, 0.0697], ["C", 0.3333, 0.3333, 0.0697], ["C", 0.5, 0.6667, 0.0697], ["C", 0.5, 0.1667, 0.0697], ["C", 0.6667, 0.5, 0.0697], ["C", 0.8333, 0.8333, 0.0697], ["C", 0.6667, 1.0, 0.0697], ["C", 0.8333, 0.3333, 0.0697], ["C", 0.0, 0.6667, 0.0697], ["C", 0.0, 0.1667, 0.0697], ["Si", 0.1667, 0.5, 0.1118], ["Si", 0.3333, 0.8333, 0.1118], ["Si", 0.1667, 1.0, 0.1118], ["Si", 0.3333, 0.3333, 0.1118], ["Si", 0.5, 0.6667, 0.1118], ["Si", 0.5, 0.1667, 0.1118], ["Si", 0.6667, 0.5, 0.1118], ["Si", 0.8333, 0.8333, 0.1118], ["Si", 0.6667, 1.0, 0.1118], ["Si", 0.8333, 0.3333, 0.1118], ["Si", 0.0, 0.6667, 0.1118], ["Si", 0.0, 0.1667, 0.1118], ["C", 0.1667, 0.6667, 0.1258], ["C", 0.3333, 0.0, 0.1258], ["C", 0.1667, 0.1667, 0.1258], ["C", 0.3333, 0.5, 0.1258], ["C", 0.5, 0.8333, 0.1258], ["C", 0.5, 0.3333, 0.1258], ["C", 0.6667, 0.6667, 0.1258], ["C", 0.8333, 0.0, 0.1258], ["C", 0.6667, 0.1667, 0.1258], ["C", 0.8333, 0.5, 0.1258], ["C", 0.0, 0.8333, 0.1258], ["C", 0.0, 0.3333, 0.1258], ["Si", 0.1667, 0.6667, 0.1677], ["Si", 0.3333, 0.0, 0.1677], ["Si", 0.1667, 0.1667, 0.1677], ["Si", 0.3333, 0.5, 0.1677], ["Si", 0.5, 0.8333, 0.1677], ["Si", 0.5, 0.3333, 0.1677], ["Si", 0.6667, 0.6667, 0.1677], ["Si", 0.8333, 0.0, 0.1677], ["Si", 0.6667, 0.1667, 0.1677], ["Si", 0.8333, 0.5, 0.1677], ["Si", 0.0, 0.8333, 0.1677], ["Si", 0.0, 0.3333, 0.1677], ["C", 1.0, 0.5, 0.1815], ["C", 0.1667, 0.8333, 0.1815], ["C", 0.0, 0.0, 0.1815], ["C", 0.1667, 0.3333, 0.1815], ["C", 0.3333, 0.6667, 0.1815], ["C", 0.3333, 0.1667, 0.1815], ["C", 0.5, 0.5, 0.1815], ["C", 0.6667, 0.8333, 0.1815], ["C", 0.5, 1.0, 0.1815], ["C", 0.6667, 0.3333, 0.1815], ["C", 0.8333, 0.6667, 0.1815], ["C", 0.8333, 0.1667, 0.1815], ["Si", 1.0, 0.5, 0.2235], ["Si", 0.1667, 0.8333, 0.2235], ["Si", 0.0, 0.0, 0.2235], ["Si", 0.1667, 0.3333, 0.2235], ["Si", 0.3333, 0.6667, 0.2235], ["Si", 0.3333, 0.1667, 0.2235], ["Si", 0.5, 0.5, 0.2235], ["Si", 0.6667, 0.8333, 0.2235], ["Si", 0.5, 1.0, 0.2235], ["Si", 0.6667, 0.3333, 0.2235], ["Si", 0.8333, 0.6667, 0.2235], ["Si", 0.8333, 0.1667, 0.2235], ["C", 0.1667, 0.6667, 0.2375], ["C", 0.3333, 0.0, 0.2375], ["C", 0.1667, 0.1667, 0.2375], ["C", 0.3333, 0.5, 0.2375], ["C", 0.5, 0.8333, 0.2375], ["C", 0.5, 0.3333, 0.2375], ["C", 0.6667, 0.6667, 0.2375], ["C", 0.8333, 0.0, 0.2375], ["C", 0.6667, 0.1667, 0.2375], ["C", 0.8333, 0.5, 0.2375], ["C", 0.0, 0.8333, 0.2375], ["C", 0.0, 0.3333, 0.2375], ["H", 0.1667, 0.6667, 0.2613], ["H", 0.3333, 0.0, 0.2613], ["H", 0.1667, 0.1667, 0.2613], ["H", 0.3333, 0.5, 0.2613], ["H", 0.5, 0.8333, 0.2613], ["H", 0.5, 0.3333, 0.2613], ["H", 0.6667, 0.6667, 0.2613], ["H", 0.8333, 0.0, 0.2613], ["H", 0.6667, 0.1667, 0.2613], ["H", 0.8333, 0.5, 0.2613], ["H", 0.0, 0.8333, 0.2613], ["H", 0.0, 0.3333, 0.2613], ["O", 0.8206, 0.1592, 0.6458], ["O", 0.9483, 0.2678, 0.6999], ["O", 0.1568, 0.7194, 0.7721], ["O", 0.4731, 0.6742, 0.7522], ["O", 0.6486, 0.3231, 0.9634], ["O", 0.1718, 0.3324, 0.9637], ["Y", 0.6681, 0.1382, 0.7588], ["Ga", 0.5055, 0.0082, 0.8255], ["O", 0.8884, 0.5223, 0.6958], ["O", 0.7763, 0.9125, 0.8555], ["O", 0.6716, 0.7383, 0.7001], ["O", 0.8277, 0.6684, 0.9633], ["Ga", 0.4944, 0.3178, 0.9432], ["O", 0.4352, 0.0173, 0.7593], ["O", 0.3417, 0.6601, 0.9642], ["O", 0.731, 0.9839, 0.7422], ["O", 0.4927, 0.2815, 0.8534], ["Ga", 0.8074, 0.811, 0.9458], ["O", 0.0638, 0.3719, 0.9106], ["Y", 0.1191, 0.5056, 0.7765], ["Y", 0.1978, 0.0076, 0.9299], ["O", 0.0372, 0.18, 0.7649], ["O", 0.4944, 0.506, 0.6451], ["Ga", 0.2713, 0.5256, 0.8387], ["Y", 0.6765, 0.4656, 0.8808], ["Ga", 0.0721, 0.2309, 0.7231], ["O", 0.5975, 0.93, 0.8041], ["Y", 0.7285, 0.5772, 0.7127], ["O", 0.6631, 0.8239, 0.6431], ["O", 0.7869, 0.8286, 0.795], ["Ga", 0.5225, 0.3135, 0.8128], ["O", 0.9811, 0.9782, 0.9612], ["O", 0.4399, 0.1334, 0.9191], ["O", 0.1996, 0.692, 0.7006], ["O", 0.1874, 0.4337, 0.7351], ["O", 0.3226, 0.1807, 0.6466], ["O", 0.2356, 0.9982, 0.8795], ["O", 0.3446, 0.6802, 0.6454], ["O", 0.2396, 0.236, 0.7007], ["Y", 0.3908, 0.1819, 0.734], ["Y", 0.9185, 0.939, 0.7546], ["Ga", 0.3298, 0.3442, 0.6652], ["O", 0.3277, 0.1785, 0.9642], ["O", 0.9971, 0.4937, 0.964], ["Y", 0.2767, 0.3861, 0.9], ["O", 0.8649, 0.6936, 0.7505], ["Ga", 0.265, 0.9183, 0.7803], ["O", 0.4854, 0.407, 0.9093], ["O", 0.6242, 0.5143, 0.8077], ["O", 0.6694, 0.3412, 0.6445], ["O", 0.3819, 0.6288, 0.9092], ["Ga", 0.9738, 0.6658, 0.6638], ["Y", 0.1484, 0.6036, 0.9304], ["O", 0.8226, 0.658, 0.6433], ["Y", 0.9504, 0.1287, 0.8735], ["Ga", 0.1457, 0.9406, 0.8438], ["O", 0.7693, 0.0512, 0.9045], ["Ga", 0.586, 0.8172, 0.726], ["O", 0.1131, 0.542, 0.8294], ["O", 0.0677, 0.0535, 0.8341], ["O", 0.88, 0.1807, 0.8263], ["O", 0.455, 0.6753, 0.8448], ["O", 0.5356, 0.8677, 0.6915], ["Y", 0.0934, 0.7736, 0.7274], ["O", 0.6518, 0.8154, 0.9653], ["Ga", 0.0152, 0.2261, 0.9394], ["O", 0.002, 0.0093, 0.6476], ["Y", 0.8564, 0.6278, 0.7973], ["O", 0.1685, 0.8293, 0.9604], ["Y", 0.8103, 0.9882, 0.6757], ["O", 0.8798, 0.4063, 0.7826], ["O", 0.5072, 0.429, 0.7316], ["O", 0.6236, 0.2355, 0.7211], ["Y", 0.3515, 0.8833, 0.674], ["O", 0.37, 0.5279, 0.6896], ["Ga", 0.1143, 0.011, 0.682], ["O", 0.9795, 0.8043, 0.6909], ["O", 0.6797, 0.7287, 0.9145], ["O", 0.8311, 0.4702, 0.8412], ["O", 0.7131, 0.3216, 0.8991], ["O", 0.498, 0.4956, 0.9642], ["Y", 0.137, 0.4872, 0.6816], ["O", 0.1753, 0.35, 0.6455], ["Ga", 0.0237, 0.6095, 0.8548], ["Y", 0.5384, 0.6696, 0.7997], ["O", 0.9826, 0.0322, 0.7093], ["O", 0.2612, 0.9926, 0.7021], ["O", 0.517, 0.999, 0.963], ["O", 0.0015, 0.5106, 0.645], ["O", 0.8511, 0.1727, 0.9629], ["Ga", 0.7836, 0.9744, 0.818], ["O", 0.1529, 0.8207, 0.6445], ["O", 0.5119, 0.0216, 0.6435], ["O", 0.3737, 0.2362, 0.7864], ["O", 0.2949, 0.4806, 0.7985], ["O", 0.0141, 0.755, 0.8327], ["Y", 0.6729, 0.1569, 0.9314], ["O", 0.0556, 0.6558, 0.8927], ["O", 0.1431, 0.9686, 0.7607], ["O", 0.5173, 0.0056, 0.8658], ["O", 0.3109, 0.9591, 0.8198], ["Ga", 0.4961, 0.6508, 0.943], ["Y", 0.5922, 0.8376, 0.8839], ["Ga", 0.5124, 0.6855, 0.667], ["O", 0.2074, 0.3437, 0.854], ["Ga", 0.4392, 0.1213, 0.8786], ["O", 0.0989, 0.1443, 0.9119], ["Y", 0.1827, 0.2318, 0.8038], ["Ga", 0.3842, 0.501, 0.7299], ["O", 0.6218, 0.2025, 0.8082], ["Y", 0.7648, 0.2915, 0.6798], ["Ga", 0.8235, 0.3174, 0.8198]]}, "structure_after_r2scan": {"lattice_angstrom": [[9.228, 5.328, 0.0], [-9.228, 5.328, 0.0], [0.0, 0.0, 45.055]], "sites_fractional": [["Si", 0.0008, 0.5007, 0.6073], ["Si", 0.164, 0.8335, 0.6082], ["Si", 0.0005, 0.9995, 0.6091], ["Si", 0.1665, 0.3353, 0.6087], ["Si", 0.3366, 0.6708, 0.6082], ["Si", 0.3326, 0.1695, 0.6099], ["Si", 0.5005, 0.5002, 0.6076], ["Si", 0.6663, 0.8327, 0.6067], ["Si", 0.5045, 0.0072, 0.6086], ["Si", 0.6676, 0.3354, 0.6087], ["Si", 0.8302, 0.6641, 0.6074], ["Si", 0.83, 0.1645, 0.6088], ["C", 0.1683, 0.6686, 0.5946], ["C", 0.3323, 0.0019, 0.5957], ["C", 0.1657, 0.1676, 0.5953], ["C", 0.3333, 0.5016, 0.5946], ["C", 0.5013, 0.837, 0.5941], ["C", 0.4993, 0.3333, 0.5948], ["C", 0.6652, 0.6658, 0.5937], ["C", 0.8346, 0.0002, 0.5949], ["C", 0.6687, 0.1699, 0.5939], ["C", 0.8345, 0.5003, 0.5937], ["C", 0.9988, 0.8338, 0.5945], ["C", 0.9992, 0.3324, 0.5952], ["Si", 0.1671, 0.6672, 0.5524], ["Si", 0.333, 0.0006, 0.553], ["Si", 0.1664, 0.1666, 0.5529], ["Si", 0.3332, 0.5002, 0.5525], ["Si", 0.5001, 0.834, 0.5524], ["Si", 0.4996, 0.3329, 0.5527], ["Si", 0.6662, 0.666, 0.552], ["Si", 0.8338, 0.0001, 0.5526], ["Si", 0.6672, 0.1673, 0.5524], ["Si", 0.8334, 0.4996, 0.5523], ["Si", 0.9999, 0.8336, 0.5525], ["Si", 0.9995, 0.3328, 0.5527], ["C", 0.1667, 0.5, 0.5385], ["C", 0.3333, 0.8333, 0.5385], ["C", 0.1667, 1.0, 0.5385], ["C", 0.3333, 0.3333, 0.5385], ["C", 0.5, 0.6667, 0.5385], ["C", 0.5, 0.1667, 0.5385], ["C", 0.6667, 0.5, 0.5385], ["C", 0.8333, 0.8333, 0.5385], ["C", 0.6667, 1.0, 0.5385], ["C", 0.8333, 0.3333, 0.5385], ["C", 0.0, 0.6667, 0.5385], ["C", 0.0, 0.1667, 0.5385], ["Si", 0.1667, 0.5, 0.4965], ["Si", 0.3333, 0.8333, 0.4965], ["Si", 0.1667, 1.0, 0.4965], ["Si", 0.3333, 0.3333, 0.4965], ["Si", 0.5, 0.6667, 0.4965], ["Si", 0.5, 0.1667, 0.4965], ["Si", 0.6667, 0.5, 0.4965], ["Si", 0.8333, 0.8333, 0.4965], ["Si", 0.6667, 1.0, 0.4965], ["Si", 0.8333, 0.3333, 0.4965], ["Si", 0.0, 0.6667, 0.4965], ["Si", 0.0, 0.1667, 0.4965], ["C", 0.1667, 0.6667, 0.4825], ["C", 0.3333, 0.0, 0.4825], ["C", 0.1667, 0.1667, 0.4825], ["C", 0.3333, 0.5, 0.4825], ["C", 0.5, 0.8333, 0.4825], ["C", 0.5, 0.3333, 0.4825], ["C", 0.6667, 0.6667, 0.4825], ["C", 0.8333, 0.0, 0.4825], ["C", 0.6667, 0.1667, 0.4825], ["C", 0.8333, 0.5, 0.4825], ["C", 0.0, 0.8333, 0.4825], ["C", 0.0, 0.3333, 0.4825], ["Si", 0.1667, 0.6667, 0.4406], ["Si", 0.3333, 0.0, 0.4406], ["Si", 0.1667, 0.1667, 0.4406], ["Si", 0.3333, 0.5, 0.4406], ["Si", 0.5, 0.8333, 0.4406], ["Si", 0.5, 0.3333, 0.4406], ["Si", 0.6667, 0.6667, 0.4406], ["Si", 0.8333, 0.0, 0.4406], ["Si", 0.6667, 0.1667, 0.4406], ["Si", 0.8333, 0.5, 0.4406], ["Si", 0.0, 0.8333, 0.4406], ["Si", 0.0, 0.3333, 0.4406], ["C", 1.0, 0.5, 0.4267], ["C", 0.1667, 0.8333, 0.4267], ["C", 0.0, 0.0, 0.4267], ["C", 0.1667, 0.3333, 0.4267], ["C", 0.3333, 0.6667, 0.4267], ["C", 0.3333, 0.1667, 0.4267], ["C", 0.5, 0.5, 0.4267], ["C", 0.6667, 0.8333, 0.4267], ["C", 0.5, 1.0, 0.4267], ["C", 0.6667, 0.3333, 0.4267], ["C", 0.8333, 0.6667, 0.4267], ["C", 0.8333, 0.1667, 0.4267], ["Si", 1.0, 0.5, 0.3847], ["Si", 0.1667, 0.8333, 0.3847], ["Si", 0.0, 0.0, 0.3847], ["Si", 0.1667, 0.3333, 0.3847], ["Si", 0.3333, 0.6667, 0.3847], ["Si", 0.3333, 0.1667, 0.3847], ["Si", 0.5, 0.5, 0.3847], ["Si", 0.6667, 0.8333, 0.3847], ["Si", 0.5, 1.0, 0.3847], ["Si", 0.6667, 0.3333, 0.3847], ["Si", 0.8333, 0.6667, 0.3847], ["Si", 0.8333, 0.1667, 0.3847], ["C", 0.1667, 0.6667, 0.3707], ["C", 0.3333, 0.0, 0.3707], ["C", 0.1667, 0.1667, 0.3707], ["C", 0.3333, 0.5, 0.3707], ["C", 0.5, 0.8333, 0.3707], ["C", 0.5, 0.3333, 0.3707], ["C", 0.6667, 0.6667, 0.3707], ["C", 0.8333, 0.0, 0.3707], ["C", 0.6667, 0.1667, 0.3707], ["C", 0.8333, 0.5, 0.3707], ["C", 0.0, 0.8333, 0.3707], ["C", 0.0, 0.3333, 0.3707], ["H", 0.1667, 0.6667, 0.347], ["H", 0.3333, 0.0, 0.347], ["H", 0.1667, 0.1667, 0.347], ["H", 0.3333, 0.5, 0.347], ["H", 0.5, 0.8333, 0.347], ["H", 0.5, 0.3333, 0.347], ["H", 0.6667, 0.6667, 0.347], ["H", 0.8333, 0.0, 0.347], ["H", 0.6667, 0.1667, 0.347], ["H", 0.8333, 0.5, 0.347], ["H", 0.0, 0.8333, 0.347], ["H", 0.0, 0.3333, 0.347], ["Si", 0.9988, 0.4984, 0.9995], ["Si", 0.167, 0.8312, 0.9982], ["Si", 0.997, 0.9966, 1.0], ["Si", 0.1652, 0.3319, 0.9988], ["Si", 0.3325, 0.6641, 0.9997], ["Si", 0.3324, 0.1662, 0.0003], ["Si", 0.4989, 0.4979, 0.0006], ["Si", 0.6607, 0.8308, 0.0024], ["Si", 0.5001, 0.997, 0.9995], ["Si", 0.6683, 0.3315, 0.0], ["Si", 0.8329, 0.6698, 0.998], ["Si", 0.8381, 0.1692, 0.0014], ["C", 0.1666, 0.6657, 0.0131], ["C", 0.3331, 0.9994, 0.0131], ["C", 0.1642, 0.1644, 0.013], ["C", 0.3322, 0.4972, 0.0135], ["C", 0.4959, 0.8304, 0.0148], ["C", 0.5006, 0.3321, 0.0136], ["C", 0.6654, 0.665, 0.0141], ["C", 0.8319, 0.9979, 0.0141], ["C", 0.6682, 0.1659, 0.0139], ["C", 0.8322, 0.5015, 0.0127], ["C", 0.0004, 0.8326, 0.013], ["C", 0.0026, 0.3346, 0.0146], ["Si", 0.1669, 0.6667, 0.0553], ["Si", 0.333, 0.9996, 0.0553], ["Si", 0.1658, 0.1659, 0.0555], ["Si", 0.3326, 0.4993, 0.0556], ["Si", 0.4986, 0.8326, 0.0562], ["Si", 0.5003, 0.3331, 0.0558], ["Si", 0.6666, 0.6659, 0.0559], ["Si", 0.8332, 0.9995, 0.0561], ["Si", 0.667, 0.1667, 0.0558], ["Si", 0.8332, 0.5006, 0.0552], ["Si", 0.0001, 0.833, 0.0553], ["Si", 0.001, 0.3341, 0.056], ["C", 0.1667, 0.5, 0.0697], ["C", 0.3333, 0.8333, 0.0697], ["C", 0.1667, 1.0, 0.0697], ["C", 0.3333, 0.3333, 0.0697], ["C", 0.5, 0.6667, 0.0697], ["C", 0.5, 0.1667, 0.0697], ["C", 0.6667, 0.5, 0.0697], ["C", 0.8333, 0.8333, 0.0697], ["C", 0.6667, 1.0, 0.0697], ["C", 0.8333, 0.3333, 0.0697], ["C", 0.0, 0.6667, 0.0697], ["C", 0.0, 0.1667, 0.0697], ["Si", 0.1667, 0.5, 0.1118], ["Si", 0.3333, 0.8333, 0.1118], ["Si", 0.1667, 1.0, 0.1118], ["Si", 0.3333, 0.3333, 0.1118], ["Si", 0.5, 0.6667, 0.1118], ["Si", 0.5, 0.1667, 0.1118], ["Si", 0.6667, 0.5, 0.1118], ["Si", 0.8333, 0.8333, 0.1118], ["Si", 0.6667, 1.0, 0.1118], ["Si", 0.8333, 0.3333, 0.1118], ["Si", 0.0, 0.6667, 0.1118], ["Si", 0.0, 0.1667, 0.1118], ["C", 0.1667, 0.6667, 0.1258], ["C", 0.3333, 0.0, 0.1258], ["C", 0.1667, 0.1667, 0.1258], ["C", 0.3333, 0.5, 0.1258], ["C", 0.5, 0.8333, 0.1258], ["C", 0.5, 0.3333, 0.1258], ["C", 0.6667, 0.6667, 0.1258], ["C", 0.8333, 0.0, 0.1258], ["C", 0.6667, 0.1667, 0.1258], ["C", 0.8333, 0.5, 0.1258], ["C", 0.0, 0.8333, 0.1258], ["C", 0.0, 0.3333, 0.1258], ["Si", 0.1667, 0.6667, 0.1677], ["Si", 0.3333, 0.0, 0.1677], ["Si", 0.1667, 0.1667, 0.1677], ["Si", 0.3333, 0.5, 0.1677], ["Si", 0.5, 0.8333, 0.1677], ["Si", 0.5, 0.3333, 0.1677], ["Si", 0.6667, 0.6667, 0.1677], ["Si", 0.8333, 0.0, 0.1677], ["Si", 0.6667, 0.1667, 0.1677], ["Si", 0.8333, 0.5, 0.1677], ["Si", 0.0, 0.8333, 0.1677], ["Si", 0.0, 0.3333, 0.1677], ["C", 1.0, 0.5, 0.1815], ["C", 0.1667, 0.8333, 0.1815], ["C", 0.0, 0.0, 0.1815], ["C", 0.1667, 0.3333, 0.1815], ["C", 0.3333, 0.6667, 0.1815], ["C", 0.3333, 0.1667, 0.1815], ["C", 0.5, 0.5, 0.1815], ["C", 0.6667, 0.8333, 0.1815], ["C", 0.5, 1.0, 0.1815], ["C", 0.6667, 0.3333, 0.1815], ["C", 0.8333, 0.6667, 0.1815], ["C", 0.8333, 0.1667, 0.1815], ["Si", 1.0, 0.5, 0.2235], ["Si", 0.1667, 0.8333, 0.2235], ["Si", 0.0, 0.0, 0.2235], ["Si", 0.1667, 0.3333, 0.2235], ["Si", 0.3333, 0.6667, 0.2235], ["Si", 0.3333, 0.1667, 0.2235], ["Si", 0.5, 0.5, 0.2235], ["Si", 0.6667, 0.8333, 0.2235], ["Si", 0.5, 1.0, 0.2235], ["Si", 0.6667, 0.3333, 0.2235], ["Si", 0.8333, 0.6667, 0.2235], ["Si", 0.8333, 0.1667, 0.2235], ["C", 0.1667, 0.6667, 0.2375], ["C", 0.3333, 0.0, 0.2375], ["C", 0.1667, 0.1667, 0.2375], ["C", 0.3333, 0.5, 0.2375], ["C", 0.5, 0.8333, 0.2375], ["C", 0.5, 0.3333, 0.2375], ["C", 0.6667, 0.6667, 0.2375], ["C", 0.8333, 0.0, 0.2375], ["C", 0.6667, 0.1667, 0.2375], ["C", 0.8333, 0.5, 0.2375], ["C", 0.0, 0.8333, 0.2375], ["C", 0.0, 0.3333, 0.2375], ["H", 0.1667, 0.6667, 0.2613], ["H", 0.3333, 0.0, 0.2613], ["H", 0.1667, 0.1667, 0.2613], ["H", 0.3333, 0.5, 0.2613], ["H", 0.5, 0.8333, 0.2613], ["H", 0.5, 0.3333, 0.2613], ["H", 0.6667, 0.6667, 0.2613], ["H", 0.8333, 0.0, 0.2613], ["H", 0.6667, 0.1667, 0.2613], ["H", 0.8333, 0.5, 0.2613], ["H", 0.0, 0.8333, 0.2613], ["H", 0.0, 0.3333, 0.2613], ["O", 0.8224, 0.1524, 0.6453], ["O", 0.9401, 0.2386, 0.6997], ["O", 0.145, 0.703, 0.774], ["O", 0.4704, 0.6485, 0.7512], ["O", 0.6616, 0.3196, 0.9629], ["O", 0.1597, 0.3257, 0.9621], ["Y", 0.6566, 0.1007, 0.7567], ["Ga", 0.5201, 0.9919, 0.8249], ["O", 0.8774, 0.4911, 0.6942], ["O", 0.7859, 0.9112, 0.858], ["O", 0.6725, 0.7237, 0.6985], ["O", 0.8298, 0.6909, 0.962], ["Ga", 0.5081, 0.3159, 0.9436], ["O", 0.4261, 0.9825, 0.7567], ["O", 0.3393, 0.6548, 0.963], ["O", 0.7351, 0.958, 0.7412], ["O", 0.5207, 0.2676, 0.8526], ["Ga", 0.8073, 0.8372, 0.9444], ["O", 0.0685, 0.3293, 0.9073], ["Y", 0.1424, 0.499, 0.7765], ["Y", 0.2281, 0.9981, 0.9296], ["O", 0.0495, 0.1638, 0.764], ["O", 0.4952, 0.5019, 0.6448], ["Ga", 0.2912, 0.4987, 0.8381], ["Y", 0.7279, 0.4386, 0.8833], ["Ga", 0.0757, 0.2156, 0.7227], ["O", 0.6078, 0.9109, 0.8032], ["Y", 0.7372, 0.5684, 0.7123], ["O", 0.666, 0.825, 0.6432], ["O", 0.8031, 0.8193, 0.7959], ["Ga", 0.5429, 0.3, 0.8124], ["O", 0.9846, 0.9956, 0.9618], ["O", 0.461, 0.1322, 0.9199], ["O", 0.1949, 0.6798, 0.7002], ["O", 0.1827, 0.423, 0.7339], ["O", 0.3225, 0.1789, 0.6467], ["O", 0.2726, 0.9699, 0.8806], ["O", 0.3484, 0.6807, 0.6452], ["O", 0.2648, 0.261, 0.7049], ["Y", 0.3932, 0.169, 0.7337], ["Y", 0.9239, 0.9253, 0.7541], ["Ga", 0.3303, 0.3405, 0.6652], ["O", 0.3366, 0.1805, 0.9635], ["O", 0.9955, 0.4936, 0.9638], ["Y", 0.2999, 0.3598, 0.9009], ["O", 0.876, 0.6859, 0.7503], ["Ga", 0.2686, 0.9033, 0.7814], ["O", 0.528, 0.4063, 0.9078], ["O", 0.6504, 0.4973, 0.8041], ["O", 0.6702, 0.3388, 0.6444], ["O", 0.3749, 0.5978, 0.9079], ["Ga", 0.9643, 0.6398, 0.6634], ["Y", 0.1353, 0.5417, 0.9289], ["O", 0.8244, 0.6543, 0.6432], ["Y", 0.9804, 0.1215, 0.8746], ["Ga", 0.1712, 0.9248, 0.8464], ["O", 0.8369, 0.0416, 0.9156], ["Ga", 0.5833, 0.7923, 0.7251], ["O", 0.149, 0.5422, 0.8307], ["O", 0.092, 0.0362, 0.8366], ["O", 0.9018, 0.1648, 0.8247], ["O", 0.48, 0.6428, 0.8423], ["O", 0.5428, 0.8663, 0.6926], ["Y", 0.1052, 0.7719, 0.7283], ["O", 0.6484, 0.8223, 0.9656], ["Ga", 0.0057, 0.1743, 0.9393], ["O", 0.9976, 0.9958, 0.6467], ["Y", 0.8889, 0.6141, 0.7964], ["O", 0.1692, 0.8323, 0.9621], ["Y", 0.8177, 0.9869, 0.6767], ["O", 0.9077, 0.4024, 0.7824], ["O", 0.5204, 0.4205, 0.7316], ["O", 0.612, 0.2032, 0.7202], ["Y", 0.3558, 0.8714, 0.674], ["O", 0.3704, 0.5287, 0.6889], ["Ga", 0.1011, 0.9636, 0.6773], ["O", 0.9715, 0.7724, 0.6919], ["O", 0.6666, 0.7291, 0.9159], ["O", 0.8483, 0.4451, 0.8392], ["O", 0.7039, 0.243, 0.8923], ["O", 0.4973, 0.4912, 0.9632], ["Y", 0.1286, 0.4709, 0.6825], ["O", 0.1742, 0.3445, 0.6458], ["Ga", 0.0362, 0.5844, 0.8546], ["Y", 0.5581, 0.6419, 0.7964], ["O", 0.0001, 0.0188, 0.7075], ["O", 0.2564, 0.9819, 0.7007], ["O", 0.5102, 0.9932, 0.9641], ["O", 0.0084, 0.5066, 0.6443], ["O", 0.8558, 0.1773, 0.9653], ["Ga", 0.7914, 0.9572, 0.8194], ["O", 0.1504, 0.8243, 0.6455], ["O", 0.5126, 0.021, 0.6443], ["O", 0.3911, 0.2194, 0.7862], ["O", 0.306, 0.4531, 0.7979], ["O", 0.0323, 0.738, 0.8353], ["Y", 0.6803, 0.1336, 0.9353], ["O", 0.9951, 0.5737, 0.8934], ["O", 0.1524, 0.9628, 0.7626], ["O", 0.5336, 0.9761, 0.8649], ["O", 0.3278, 0.9447, 0.8197], ["Ga", 0.4973, 0.6493, 0.943], ["Y", 0.58, 0.7949, 0.8796], ["Ga", 0.5171, 0.6787, 0.666], ["O", 0.2253, 0.3217, 0.8547], ["Ga", 0.4855, 0.1166, 0.8798], ["O", 0.1355, 0.1271, 0.9101], ["Y", 0.1927, 0.2026, 0.8032], ["Ga", 0.3786, 0.4705, 0.7273], ["O", 0.6371, 0.1821, 0.8058], ["Y", 0.7464, 0.2634, 0.6785], ["Ga", 0.8383, 0.2943, 0.8169]]}, "definitions": "The barrier for holes is the channel's valence edge less the insulator's, and that for electrons is the insulator's conduction edge less the channel's. By our own rule, the glass's valence edge passes over one filled level for every 20 anions, which in oxides usually puts it 0.2 to 0.7 eV under the highest, and with nitrogen can put it further. Its conduction edge passes over up to as many empty levels that are spread over fewer than ten atoms.", "run_times": ["r²SCAN and HSE06 on the channel's crystal (8 atoms): 8 s on 16 vCPUs (Intel Xeon).", "melt, quench and vibrations of the glass with PET-MAD, 6 runs (110 atoms): 2,255 to 2,352 s each on 4 vCPUs (AMD EPYC).", "r²SCAN relaxation of the glass in the DFT code, 6 runs (110 atoms): 158 to 882 s each on 16 vCPUs (AMD EPYC, Intel Xeon).", "levels of the glass in the DFT code, once with HSE06 and twice with dielectric-dependent PBE0, 6 runs (110 atoms): 280 to 1,529 s each on 16 vCPUs (AMD EPYC, Intel Xeon).", "melt and quench of the insulator on the channel with PET-MAD, 10 runs (280 atoms): 622 to 1,478 s each on 16 vCPUs (AMD EPYC, Intel Xeon).", "r²SCAN relaxation of the stack in the DFT code, 10 runs (376 atoms): 293 to 908 s each on 16 vCPUs (AMD EPYC, Intel Xeon)."]}